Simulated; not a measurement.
{"title": "HCl breaking the Si–Ge back bond of (*Ge)(*GeH)(*Si)Si(OH), on Si₀.₅Ge₀.₅(100), with OH on each dimer's Si and H on its Ge, on alternate sides of the row, at site 2", "sort": "cleavage of a back bond", "process": "chemical etching, by neutral molecules or atoms in a vacuum, with no ions, light or solvent", "equation": "(*Ge)(*GeH)(*Si)Si(OH) + HCl(g) → (*GeH)(*Si)SiCl(OH) + *GeH", "notation": "A star marks an atom that is bound to the rest of the solid, a dot a dangling bond, and (g) one molecule or atom in the gas.", "surface": "Si₀.₅Ge₀.₅(100), with OH on each dimer's Si and H on its Ge, on alternate sides of the row.", "molecules": ["HCl, hydrogen chloride"], "series": [{"series": "A molecule breaks one of a surface atom's bonds (the proton's relay: none; the surface: Si₀.₅Ge₀.₅(100), with OH on each dimer's Si and H on its Ge, on alternate sides of the row; the site: 2; the bond: to *Ge (a back bond); the atom's end groups: (OH); the atom's bonds to the solid: 3)", "what_changes": "the etchant", "here": "HCl"}, {"series": "A molecule breaks one of a surface atom's bonds (the etchant: HCl; the proton's relay: none; the surface: Si₀.₅Ge₀.₅(100), with OH on each dimer's Si and H on its Ge, on alternate sides of the row; the site: 2; the atom's end groups: (OH); the atom's bonds to the solid: 3; the kind of bond: one to the solid)", "what_changes": "the bond", "here": "to *Ge (a back bond)"}, {"series": "A molecule breaks one of a surface atom's bonds (the etchant: HCl; the proton's relay: none; the atom's end groups: (OH); the atom's bonds to the solid: 3; the kind of bond: one to the solid)", "what_changes": "the surface and its site, and where an atom has unlike bonds the one that breaks", "here": "Si₀.₅Ge₀.₅(100), with OH on each dimer's Si and H on its Ge, on alternate sides of the row; site 2; (*Ge)(*GeH)(*Si)Si(OH); bond to *Ge (a back bond)"}], "method": {"slab": "The slab was cut from the bulk crystal, with 7 atomic layers and an H-capped back. The lowest 2 layers and their H are held. The best arrangements from annealing with the learned potential PET-MAD-S were at most 0.01 eV lower in DFT. For this record DFT relaxed all but the 32 held atoms of the slab's 84 (Ge₂₈Si₂₈H₂₄O₄), in a periodic cell of 11.07 by 11.07 Å at 90° (1.22 nm²) that is 25 Å high. The cell's sides and the held atoms' places were set beforehand, with our DFT code, another plane-wave PAW code.", "dft": "Plane-wave PAW DFT in VASP 6.6.1, with a cutoff of 500 eV, a 2×2 mesh of k-points shifted from Γ by 0.5 and 0.5 of a step, Gaussian smearing of 0.01 eV and a dipole correction. Each gas is one molecule in a box, at the same cutoff. The PAW datasets are VASP's Cl_h, Ge_GW, Ge_d, H_GW, O_GW_new and Si, whose projectors are applied in real space on slabs. Of an element's two, the one with the d shell as valence is for its atoms in the bonds that the search named, those that leave, those bound to N, O or F before the step, and a gas's. Structures were converged on r²SCAN+rVV10's own forces, to 0.03 eV/Å unless a doubt says otherwise, by our optimiser, in which a learned potential only chooses the next point. Each energy is then a single point from a fresh start, with its total moment held at a whole number. Where a closed shell on a slab had orbitals that polarise easily, or a narrow gap, a start with opposed moments was tried too, and a triplet if that won, if the gap was narrow or, in r²SCAN+rVV10, if one atom had filled and empty levels close together. A molecule with a small gap was tried at other total moments. Other methods began from r²SCAN+rVV10's moments, and on a slab kept an open shell's total. The lowest state is given, and that search can miss a lower one. The values in HSE06-D3(BJ), rev-vdW-DF2 and RPBE are such single points on r²SCAN+rVV10's structures, and not those methods' own minima or saddles. RPBE has no dispersion term, so can put a state that dispersion binds, as it does a large adsorbed molecule, far too high. Short launches in RPBE start each run, seed its spins, and print the charges of r²SCAN+rVV10's orbitals, which they then hold still. Their energies and forces, of which VASP can warn, aren't used. HSE06's exact exchange is on VASP's coarser grid (PRECFOCK = Fast), which by an estimate puts about 1% of such cases off by 0.02 to 0.05 eV, or over 10% of a small value.", "search": "Paths were searched with the potential PET-MAD (PET-MAD-S 1.6, learned from r²SCAN without spin), with D3(BJ) added. From 1 choice of reacting atoms it relaxed 240 poses with the bonds half made, tried to climb from 17 of them to saddles, and drove the bonds from 78 other starts, and found 0 paths. One of the lowest paths was then tried in DFT. A path, or another reaction altogether, may exist. Beside those counts, a second search from 30 new starts, with another learned potential, offered DFT one further path.", "zero_point_terms": "They are harmonic, from the vibrations of 13 atoms at and around the reacting bonds, with all the others held. DFT's are from central differences of 0.03 Å, which soften the turning of an X–H, so that a free H₂'s or HF's reads up to about 200i cm⁻¹. "}, "known_errors": ["Where 17 saddles from the same search were set against experiments, mostly for small molecules on silicon and metals, r²SCAN+rVV10's energy from the gas was off by 0.38 eV on average (70% of their mean size), and too low in 16. Against seven measured activation energies of eliminations from silanes, halodisilanes and germanes in the gas, r²SCAN+rVV10 with zero-point terms was off by 0.18 eV on average (8%), and missed our mark on the changes between like reactions (0.28 eV off, or about 100% of their mean size). On those molecules ωB97M-V (7%) and CCSD(T) (5%) met our marks. The highest step of one atom's removal didn't predict the measured activation energies of eight whole etches of Si and SiO₂, and missed our mark. Three of those, all by halogens or their atoms, had a stage for which no path to a stable product was found, and the other five were off by 0.8 eV on average (about 80%). These checks, and any counts of repeated searches, are from calculations in our DFT code, another code. The quickest 26 of 28 steps that were searched afresh in both codes had the same sort of outcome, though in one a search found only a part of the path. Their r²SCAN+rVV10 barriers and other energies differed by a mean 0.018 eV (under 2%), and by at most 0.05 eV but for two reaction energies (0.13 and 0.28 eV), whose searches probably found different products. The other 2 weren't compared.", "In a random 44 steps with a whole barrier, a harder search from another seed moved that by a mean 0.04 eV (3%), and lowered no highest saddle by over 0.05 eV, but in two it found only a barrier 0.3 or 0.5 eV (5 or 48%) higher. Of eight with a partial or stray path, it lowered one by 1.05 eV (75% of those barriers' mean). Of 11 with no barrier, it gave a saddle in one. ", "Energies are electronic ones, extrapolated to no smearing, with no zero-point, thermal or entropy terms and no spin–orbit coupling. They hold for this slab and coverage, and the slab's size wasn't varied for this case."], "doubts": ["The alloy is one random arrangement, with each layer half Ge and every dimer Si–Ge, whereas Ge gathers at a real face."], "reacting_bonds": {"mechanism_searched": "The reacting Si atom gains Cl, and the Ge atom from which it parts gains H.", "where_the_product's_search_began": "directly", "bonds_to_form": ["Si49–Cl85", "Ge41–H86"], "bonds_to_break": ["Cl85–H86", "Si49–Ge41"]}, "outcome": "No path for this step was found, so the barrier is unknown. The search ended thus: “A fragment took another site first.” The product is the lowest that a separate search with the potential found, relaxed by DFT.", "values": [{"quantity": "barrier", "definition": "No path was found.", "eV": null}, {"quantity": "adsorption energy", "definition": "The energy of the adsorbed complex less that of the reactants apart. It's negative where the gas binds, before it reacts. Only places near the reacting sites were searched.", "eV": {"r²SCAN+rVV10": -0.5, "HSE06-D3(BJ)": -0.51, "rev-vdW-DF2": -0.49, "RPBE": -0.15}, "agreement": "The slab's 3 methods with dispersion agree on the sign, and span 0.02 eV, or 4% of r²SCAN+rVV10's value. RPBE, without dispersion, has the same sign as r²SCAN+rVV10.", "zero_point_term_to_add_eV": {"r²SCAN+rVV10": 0.06}}, {"quantity": "reaction energy", "definition": "The energy of the surface after the step less that of the reactants apart. It's negative where the step releases energy.", "eV": {"r²SCAN+rVV10": -0.4, "HSE06-D3(BJ)": -0.32, "rev-vdW-DF2": -0.33, "RPBE": 0.22}, "agreement": "The slab's 3 methods with dispersion agree on the sign, and span 0.08 eV, or 20% of r²SCAN+rVV10's value. RPBE, without dispersion, has the opposite sign to r²SCAN+rVV10.", "zero_point_term_to_add_eV": {"r²SCAN+rVV10": 0.06}}], "states": {"about": "All of these are r²SCAN+rVV10's, unless a key names another method. An atom's number is its place in the cell, and a bonded neighbour is any atom within about 1.3 times the sum of the covalent radii, which at a saddle can be a mere contact. Energies count from the surface before the step, with any arriving gas far away. Stiff vibrations are the harmonic ones above 1300 cm⁻¹, of the atoms around the reacting bonds alone. A slab's gap and edges are those of the whole thin slab at its k-points, surface states and underside included, so they aren't the material's own. Those points omit Γ, so they can overstate even the slab's gap, and serve only to compare states. Where a molecule has no bound empty level, its LUMO is a state of its box. The dipole is the whole cell's, and is positive where its positive end is on top. Bader's charges are left out where their basins were doubtful, and on a slab with covalent bonds between like atoms, where their signs can mislead. Hirshfeld's are on another scale, and are usually several times smaller. ", "in_order": [{"state": "the surface before the step", "is": "a minimum", "lengths_Å": {"Si49–Ge41": 2.39}, "stiff_vibrations_per_cm": [2053, 2065, 3800], "bonded_neighbours_Å": {"Ge41": "Si49 2.39, Ge36 2.44, Ge56 2.45, Ge33 2.45", "Si49": "O73 1.66, Si42 2.36, Ge41 2.39, Ge52 2.47"}, "hirshfeld_charges_e": {"Ge41": -0.01, "Si49": 0.17}, "gap_eV": {"r²SCAN+rVV10": 1.49, "HSE06-D3(BJ)": 1.89}, "band_edges_from_the_vacuum_eV": {"r²SCAN+rVV10": {"highest_filled": -4.72, "lowest_empty": -3.24}, "HSE06-D3(BJ)": {"highest_filled": -4.99, "lowest_empty": -3.1}}, "dipole_e_Å": 0.22}, {"state": "the arriving gas", "is": "a molecule of HCl", "lengths_Å": {"Cl85–H86": 1.28}, "stiff_vibrations_per_cm": [2979], "bonded_neighbours_Å": {"Cl85": "H86 1.28", "H86": "Cl85 1.28"}, "hirshfeld_charges_e": {"Cl85": -0.11, "H86": 0.11}, "homo_lumo_gap_eV": {"r²SCAN+rVV10": 7.79, "HSE06-D3(BJ)": 8.3}}, {"state": "the adsorbed complex", "is": "a minimum off the path, the lowest that was found with the gas whole, which may lie at another site", "energy_eV": -0.5, "lengths_Å": {"Cl85–H86": 1.33, "H86–O73": 1.66, "Cl85–H80": 2.34}, "stiff_vibrations_per_cm": [2066, 2069, 2296, 3772], "bonded_neighbours_Å": {"O73": "H74 0.96, Si49 1.69", "H80": "O79 0.97", "Cl85": "H86 1.33", "H86": "Cl85 1.33"}, "hirshfeld_charges_e": {"O73": -0.24, "H80": 0.12, "Cl85": -0.1, "H86": 0.07}, "gap_eV": {"r²SCAN+rVV10": 1.47, "HSE06-D3(BJ)": 1.87}, "dipole_e_Å": 0.01}, {"state": "the surface after the step", "is": "a minimum", "energy_eV": -0.4, "lengths_Å": {"Si49–Cl85": 2.09, "Ge41–H86": 1.54, "Cl85–H86": 2.6, "Si49–Ge41": 3.64}, "stiff_vibrations_per_cm": [2013, 2062, 2074, 3760], "bonded_neighbours_Å": {"Ge41": "H86 1.54, Ge36 2.40, Ge33 2.41, Ge56 2.43", "Si49": "O73 1.68, Cl85 2.09, Si42 2.43, Ge52 2.43", "Cl85": "Si49 2.09", "H86": "Ge41 1.54"}, "hirshfeld_charges_e": {"Ge41": 0.04, "Si49": 0.24, "Cl85": -0.11, "H86": -0.09}, "gap_eV": {"r²SCAN+rVV10": 1.64, "HSE06-D3(BJ)": 2.04}, "band_edges_from_the_vacuum_eV": {"r²SCAN+rVV10": {"highest_filled": -4.89, "lowest_empty": -3.25}, "HSE06-D3(BJ)": {"highest_filled": -5.16, "lowest_empty": -3.11}}, "dipole_e_Å": 0.11}]}, "structures": {"about": "Positions in Å of the reacting groups and the atoms that hold them, with the vacuum along +z. The minima and saddles are r²SCAN+rVV10's. The slab is periodic in its plane, so two bonded atoms may be printed a cell apart.", "the surface before the step": "Ge33 2.73 5.49 12.61; Ge36 5.53 2.78 12.39; Ge41 4.21 4.09 13.97; Si42 6.98 6.84 13.84; Si49 6.04 5.10 15.13; Ge52 7.76 3.33 15.17; Ge56 3.26 2.17 15.15; O73 5.57 5.55 16.66", "the surface after the step": "Ge33 2.66 5.51 12.55; Ge36 5.54 2.76 12.33; Ge41 4.10 4.02 13.79; Si42 7.04 6.85 14.02; Si49 6.83 5.27 15.86; Ge52 7.92 3.18 15.23; Ge56 3.27 2.20 15.15; O73 8.01 5.66 16.99; Cl85 5.12 5.34 17.05; H86 5.09 4.98 14.48"}, "run_times": ["search for the step's paths with the learned potential PET-MAD and D3(BJ), 2 runs (86 atoms): 6,241 to 7,443 s each on 16 vCPUs (AMD EPYC).", "starts for a second search with the learned potential PET-MAD and D3(BJ), 2 runs (86 atoms): 314 to 348 s each on 8 vCPUs (AMD EPYC).", "searches for saddles and their ends with a learned potential, and not DFT, 2 runs (86 atoms): 36 to 53 s each on one shared H100.", "single points on a second search's paths with the learned potential PET-MAD and D3(BJ), 2 runs (86 atoms): 74 to 86 s each on 4 vCPUs (AMD EPYC).", "r²SCAN+rVV10 relaxation in VASP, with the learned potential PET-MAD choosing the steps, 9 runs (84 to 86 atoms): 362 to 1,385 s each on 32 vCPUs (AMD EPYC, Intel Xeon).", "r²SCAN+rVV10 single point in VASP, after a rough start in RPBE, 9 runs (84 to 86 atoms): 239 to 398 s each on 32 vCPUs (AMD EPYC, Intel Xeon).", "r²SCAN+rVV10 relaxation of a molecule in VASP, with the learned potential PET-MAD choosing the steps (2 atoms): 57 s on 8 vCPUs (AMD EPYC).", "r²SCAN+rVV10 single point of a molecule in VASP, after a rough start in RPBE (2 atoms): 91 s on 8 vCPUs (AMD EPYC).", "r²SCAN+rVV10 search for saddles and their ends in VASP, with the learned potential PET-MAD choosing the steps, 2 runs (86 atoms): 4,001 to 6,375 s each on 32 vCPUs (AMD EPYC, Intel Xeon).", "search for the lowest product with the learned potential PET-MAD and D3(BJ) (86 atoms): 116 s on 16 vCPUs (Intel Xeon).", "rev-vdW-DF2 single point of a molecule in VASP, after a rough start in RPBE (2 atoms): 48 s on 8 vCPUs (AMD EPYC).", "RPBE single point of a molecule in VASP, after a rough start in RPBE (2 atoms): 26 s on 8 vCPUs (AMD EPYC).", "HSE06-D3(BJ) single point of a molecule in VASP, after a rough start in RPBE (2 atoms): 37 s on 8 vCPUs (AMD EPYC).", "rev-vdW-DF2 single point in VASP, after a rough start in RPBE, 4 runs (84 to 86 atoms): 292 to 498 s each on 16 vCPUs (AMD EPYC, Intel Xeon).", "RPBE single point in VASP, after a rough start in RPBE, 4 runs (84 to 86 atoms): 201 to 378 s each on 16 vCPUs (AMD EPYC, Intel Xeon).", "HSE06-D3(BJ) single point in VASP, after a rough start in RPBE, 4 runs (84 to 86 atoms): 672 to 1,134 s each on 32 vCPUs (AMD EPYC).", "r²SCAN+rVV10 force constants by finite differences in VASP, 4 runs (84 to 86 atoms): 5,979 to 8,779 s each on 32 vCPUs (AMD EPYC).", "r²SCAN+rVV10 force constants by finite differences in VASP (2 atoms): 359 s on 8 vCPUs (AMD EPYC)."]}